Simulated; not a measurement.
{"series": "A free film of ZrO2, 6 layers of cations thick, with 4 in each, at its crystal's own lattice, with 2 × (H2O taken up) on each face of the cell, doped with 1 × (1 Si for Zr) in the cell", "what_changes": "the phase and its face", "about": "These values are gathered from the members' own records, and the series may have further members that aren't given here. A pair of members is compared in the methods that have both. The methods disagree on it if two put it in opposite orders, each by more than any stated margin, and it's otherwise too close to tell if one is within that margin. Signs are counted likewise. A percentage is null where the mean size is within the margin. Agreement between methods doesn't show that they're right.", "quantities": [{"quantity": "the segregation energy from the middle to the top layer, in eV for each atom of the first-named dopant", "methods_and_checks": ["Single points, in VASP unless another code is named, on r²SCAN+rVV10 structures that the learned potential PET-MAD searched, at 0 K with static nuclei. One-shot HSE06 is HSE06's energy and levels on r²SCAN+rVV10's orbitals, without self-consistency. Each member is in the lowest form that was found to keep its phase and its dopants' depth, and their sites in those needn't be alike. r²SCAN+rVV10's segregation energies, against 4 estimated from annealed surfaces (Y in ZrO2 and Al2O3, Ca in MgO and Mg in Al2O3): 143% off on average (our mark is 50%), and 3 are too large in size; 4 of 4 have the right sign. This missed our marks. Their trends across dopants, and the solution energies, are unchecked. A search with twice the effort, from another seed, found a lower form, by over 0.05 eV a cell, in 3 of 35 of the dopants' depths that keep their phase. The largest gain was 1.05 eV a cell, or 70% of their mean solution energy."], "members": [{"member": "monoclinic (P2₁/c), (-111)", "note": "Its record lists doubts.", "r²SCAN+rVV10": -1.335, "r²SCAN": -1.283, "PBEsol": -1.363, "LDA": -1.647, "one-shot HSE06": -1.37}, {"member": "tetragonal (P4₂/nmc), (101)", "r²SCAN+rVV10": -0.677, "r²SCAN": -0.637, "PBEsol": -0.753, "LDA": -0.941, "one-shot HSE06": -0.744}], "agreement": {"margin": 0.03, "all methods": {"on_each_member's_sign": {"agree": 2, "disagree": 0}, "on_each_pair's_order": {"agree": 1, "disagree": 0}}, "r²SCAN against r²SCAN+rVV10": {"on_each_member's_sign": {"agree": 2, "disagree": 0}, "on_each_pair's_order": {"agree": 1, "disagree": 0}, "mean_difference": 0.046, "mean_absolute_difference_as_percent_of_the_mean_size": 4.6, "mean_absolute_difference_in_changes_between_members_as_percent_of_their_mean_size": 1.8}, "PBEsol against r²SCAN+rVV10": {"on_each_member's_sign": {"agree": 2, "disagree": 0}, "on_each_pair's_order": {"agree": 1, "disagree": 0}, "mean_difference": -0.052, "mean_absolute_difference_as_percent_of_the_mean_size": 5.2, "mean_absolute_difference_in_changes_between_members_as_percent_of_their_mean_size": 7.3}, "LDA against r²SCAN+rVV10": {"on_each_member's_sign": {"agree": 2, "disagree": 0}, "on_each_pair's_order": {"agree": 1, "disagree": 0}, "mean_difference": -0.288, "mean_absolute_difference_as_percent_of_the_mean_size": 28.6, "mean_absolute_difference_in_changes_between_members_as_percent_of_their_mean_size": 7.3}, "one-shot HSE06 against r²SCAN+rVV10": {"on_each_member's_sign": {"agree": 2, "disagree": 0}, "on_each_pair's_order": {"agree": 1, "disagree": 0}, "mean_difference": -0.051, "mean_absolute_difference_as_percent_of_the_mean_size": 5.1, "mean_absolute_difference_in_changes_between_members_as_percent_of_their_mean_size": 4.9}}}, {"quantity": "the segregation energy from the middle to the second layer, in eV for each atom of the first-named dopant", "methods_and_checks": ["Single points, in VASP unless another code is named, on r²SCAN+rVV10 structures that the learned potential PET-MAD searched, at 0 K with static nuclei. One-shot HSE06 is HSE06's energy and levels on r²SCAN+rVV10's orbitals, without self-consistency. Each member is in the lowest form that was found to keep its phase and its dopants' depth, and their sites in those needn't be alike. r²SCAN+rVV10's segregation energies, against 4 estimated from annealed surfaces (Y in ZrO2 and Al2O3, Ca in MgO and Mg in Al2O3): 143% off on average (our mark is 50%), and 3 are too large in size; 4 of 4 have the right sign. This missed our marks. Their trends across dopants, and the solution energies, are unchecked. A search with twice the effort, from another seed, found a lower form, by over 0.05 eV a cell, in 3 of 35 of the dopants' depths that keep their phase. The largest gain was 1.05 eV a cell, or 70% of their mean solution energy."], "members": [{"member": "monoclinic (P2₁/c), (-111)", "note": "Its record lists doubts.", "r²SCAN+rVV10": -0.498, "r²SCAN": -0.478, "PBEsol": -0.478, "LDA": -0.597, "one-shot HSE06": -0.51}, {"member": "tetragonal (P4₂/nmc), (101)", "r²SCAN+rVV10": -0.453, "r²SCAN": -0.421, "PBEsol": -0.6, "LDA": -0.799, "one-shot HSE06": -0.527}], "agreement": {"margin": 0.03, "all methods": {"on_each_member's_sign": {"agree": 2, "disagree": 0}, "on_each_pair's_order": {"agree": 0, "disagree": 1}}, "r²SCAN against r²SCAN+rVV10": {"on_each_member's_sign": {"agree": 2, "disagree": 0}, "on_each_pair's_order": {"agree": 1, "disagree": 0}, "mean_difference": 0.026, "mean_absolute_difference_as_percent_of_the_mean_size": 5.5, "mean_absolute_difference_in_changes_between_members_as_percent_of_their_mean_size": 26.7}, "PBEsol against r²SCAN+rVV10": {"on_each_member's_sign": {"agree": 2, "disagree": 0}, "on_each_pair's_order": {"agree": 0, "disagree": 1}, "mean_difference": -0.0635, "mean_absolute_difference_as_percent_of_the_mean_size": 17.6, "mean_absolute_difference_in_changes_between_members_as_percent_of_their_mean_size": 371.1}, "LDA against r²SCAN+rVV10": {"on_each_member's_sign": {"agree": 2, "disagree": 0}, "on_each_pair's_order": {"agree": 0, "disagree": 1}, "mean_difference": -0.223, "mean_absolute_difference_as_percent_of_the_mean_size": 46.8, "mean_absolute_difference_in_changes_between_members_as_percent_of_their_mean_size": 548.9}, "one-shot HSE06 against r²SCAN+rVV10": {"on_each_member's_sign": {"agree": 2, "disagree": 0}, "on_each_pair's_order": {"agree": 0, "disagree": 0, "too_close_to_tell": 1}, "mean_difference": -0.043, "mean_absolute_difference_as_percent_of_the_mean_size": 9.0, "mean_absolute_difference_in_changes_between_members_as_percent_of_their_mean_size": 137.8}}}, {"quantity": "the segregation energy from the second to the top layer, in eV for each atom of the first-named dopant", "methods_and_checks": ["Single points, in VASP unless another code is named, on r²SCAN+rVV10 structures that the learned potential PET-MAD searched, at 0 K with static nuclei. One-shot HSE06 is HSE06's energy and levels on r²SCAN+rVV10's orbitals, without self-consistency. Each member is in the lowest form that was found to keep its phase and its dopants' depth, and their sites in those needn't be alike. r²SCAN+rVV10's segregation energies, against 4 estimated from annealed surfaces (Y in ZrO2 and Al2O3, Ca in MgO and Mg in Al2O3): 143% off on average (our mark is 50%), and 3 are too large in size; 4 of 4 have the right sign. This missed our marks. Their trends across dopants, and the solution energies, are unchecked. A search with twice the effort, from another seed, found a lower form, by over 0.05 eV a cell, in 3 of 35 of the dopants' depths that keep their phase. The largest gain was 1.05 eV a cell, or 70% of their mean solution energy."], "members": [{"member": "monoclinic (P2₁/c), (-111)", "note": "Its record lists doubts.", "r²SCAN+rVV10": -0.837, "r²SCAN": -0.805, "PBEsol": -0.886, "LDA": -1.051, "one-shot HSE06": -0.861}, {"member": "tetragonal (P4₂/nmc), (101)", "r²SCAN+rVV10": -0.223, "r²SCAN": -0.216, "PBEsol": -0.153, "LDA": -0.142, "one-shot HSE06": -0.217}], "agreement": {"margin": 0.03, "all methods": {"on_each_member's_sign": {"agree": 2, "disagree": 0}, "on_each_pair's_order": {"agree": 1, "disagree": 0}}, "r²SCAN against r²SCAN+rVV10": {"on_each_member's_sign": {"agree": 2, "disagree": 0}, "on_each_pair's_order": {"agree": 1, "disagree": 0}, "mean_difference": 0.0195, "mean_absolute_difference_as_percent_of_the_mean_size": 3.7, "mean_absolute_difference_in_changes_between_members_as_percent_of_their_mean_size": 4.1}, "PBEsol against r²SCAN+rVV10": {"on_each_member's_sign": {"agree": 2, "disagree": 0}, "on_each_pair's_order": {"agree": 1, "disagree": 0}, "mean_difference": 0.0105, "mean_absolute_difference_as_percent_of_the_mean_size": 11.2, "mean_absolute_difference_in_changes_between_members_as_percent_of_their_mean_size": 19.4}, "LDA against r²SCAN+rVV10": {"on_each_member's_sign": {"agree": 2, "disagree": 0}, "on_each_pair's_order": {"agree": 1, "disagree": 0}, "mean_difference": -0.0665, "mean_absolute_difference_as_percent_of_the_mean_size": 27.8, "mean_absolute_difference_in_changes_between_members_as_percent_of_their_mean_size": 48.0}, "one-shot HSE06 against r²SCAN+rVV10": {"on_each_member's_sign": {"agree": 2, "disagree": 0}, "on_each_pair's_order": {"agree": 1, "disagree": 0}, "mean_difference": -0.009, "mean_absolute_difference_as_percent_of_the_mean_size": 2.8, "mean_absolute_difference_in_changes_between_members_as_percent_of_their_mean_size": 4.9}}}, {"quantity": "the solution energy in the middle, against the dopants' and the host's own compounds, in eV for each atom of the first-named dopant", "methods_and_checks": ["Single points, in VASP unless another code is named, on r²SCAN+rVV10 structures that the learned potential PET-MAD searched, at 0 K with static nuclei. One-shot HSE06 is HSE06's energy and levels on r²SCAN+rVV10's orbitals, without self-consistency. Each member is in the lowest form that was found to keep its phase and its dopants' depth, and their sites in those needn't be alike. r²SCAN+rVV10's segregation energies, against 4 estimated from annealed surfaces (Y in ZrO2 and Al2O3, Ca in MgO and Mg in Al2O3): 143% off on average (our mark is 50%), and 3 are too large in size; 4 of 4 have the right sign. This missed our marks. Their trends across dopants, and the solution energies, are unchecked. A search with twice the effort, from another seed, found a lower form, by over 0.05 eV a cell, in 3 of 35 of the dopants' depths that keep their phase. The largest gain was 1.05 eV a cell, or 70% of their mean solution energy."], "members": [{"member": "monoclinic (P2₁/c), (-111)", "note": "Its record lists doubts.", "r²SCAN+rVV10": 2.063, "r²SCAN": 2.12, "PBEsol": 1.975, "LDA": 1.932, "one-shot HSE06": 2.218}, {"member": "tetragonal (P4₂/nmc), (101)", "r²SCAN+rVV10": 1.024, "r²SCAN": 1.144, "PBEsol": 0.933, "LDA": 0.789, "one-shot HSE06": 1.274}], "agreement": {"margin": 0.03, "all methods": {"on_each_member's_sign": {"agree": 2, "disagree": 0}, "on_each_pair's_order": {"agree": 1, "disagree": 0}}, "r²SCAN against r²SCAN+rVV10": {"on_each_member's_sign": {"agree": 2, "disagree": 0}, "on_each_pair's_order": {"agree": 1, "disagree": 0}, "mean_difference": 0.0885, "mean_absolute_difference_as_percent_of_the_mean_size": 5.7, "mean_absolute_difference_in_changes_between_members_as_percent_of_their_mean_size": 6.1}, "PBEsol against r²SCAN+rVV10": {"on_each_member's_sign": {"agree": 2, "disagree": 0}, "on_each_pair's_order": {"agree": 1, "disagree": 0}, "mean_difference": -0.0895, "mean_absolute_difference_as_percent_of_the_mean_size": 5.8, "mean_absolute_difference_in_changes_between_members_as_percent_of_their_mean_size": 0.3}, "LDA against r²SCAN+rVV10": {"on_each_member's_sign": {"agree": 2, "disagree": 0}, "on_each_pair's_order": {"agree": 1, "disagree": 0}, "mean_difference": -0.183, "mean_absolute_difference_as_percent_of_the_mean_size": 11.9, "mean_absolute_difference_in_changes_between_members_as_percent_of_their_mean_size": 10.0}, "one-shot HSE06 against r²SCAN+rVV10": {"on_each_member's_sign": {"agree": 2, "disagree": 0}, "on_each_pair's_order": {"agree": 1, "disagree": 0}, "mean_difference": 0.202, "mean_absolute_difference_as_percent_of_the_mean_size": 13.1, "mean_absolute_difference_in_changes_between_members_as_percent_of_their_mean_size": 9.1}}}, {"quantity": "the solution energy in the top layer, against the dopants' and the host's own compounds, in eV for each atom of the first-named dopant", "methods_and_checks": ["Single points, in VASP unless another code is named, on r²SCAN+rVV10 structures that the learned potential PET-MAD searched, at 0 K with static nuclei. One-shot HSE06 is HSE06's energy and levels on r²SCAN+rVV10's orbitals, without self-consistency. Each member is in the lowest form that was found to keep its phase and its dopants' depth, and their sites in those needn't be alike. r²SCAN+rVV10's segregation energies, against 4 estimated from annealed surfaces (Y in ZrO2 and Al2O3, Ca in MgO and Mg in Al2O3): 143% off on average (our mark is 50%), and 3 are too large in size; 4 of 4 have the right sign. This missed our marks. Their trends across dopants, and the solution energies, are unchecked. A search with twice the effort, from another seed, found a lower form, by over 0.05 eV a cell, in 3 of 35 of the dopants' depths that keep their phase. The largest gain was 1.05 eV a cell, or 70% of their mean solution energy."], "members": [{"member": "monoclinic (P2₁/c), (-111)", "note": "Its record lists doubts.", "r²SCAN+rVV10": 0.728, "r²SCAN": 0.837, "PBEsol": 0.611, "LDA": 0.284, "one-shot HSE06": 0.848}, {"member": "tetragonal (P4₂/nmc), (101)", "r²SCAN+rVV10": 0.348, "r²SCAN": 0.507, "PBEsol": 0.18, "LDA": -0.152, "one-shot HSE06": 0.53}], "agreement": {"margin": 0.03, "all methods": {"on_each_member's_sign": {"agree": 1, "disagree": 1}, "on_each_pair's_order": {"agree": 1, "disagree": 0}}, "r²SCAN against r²SCAN+rVV10": {"on_each_member's_sign": {"agree": 2, "disagree": 0}, "on_each_pair's_order": {"agree": 1, "disagree": 0}, "mean_difference": 0.134, "mean_absolute_difference_as_percent_of_the_mean_size": 24.9, "mean_absolute_difference_in_changes_between_members_as_percent_of_their_mean_size": 13.2}, "PBEsol against r²SCAN+rVV10": {"on_each_member's_sign": {"agree": 2, "disagree": 0}, "on_each_pair's_order": {"agree": 1, "disagree": 0}, "mean_difference": -0.142, "mean_absolute_difference_as_percent_of_the_mean_size": 26.5, "mean_absolute_difference_in_changes_between_members_as_percent_of_their_mean_size": 13.4}, "LDA against r²SCAN+rVV10": {"on_each_member's_sign": {"agree": 1, "disagree": 1}, "on_each_pair's_order": {"agree": 1, "disagree": 0}, "mean_difference": -0.472, "mean_absolute_difference_as_percent_of_the_mean_size": 87.7, "mean_absolute_difference_in_changes_between_members_as_percent_of_their_mean_size": 14.7}, "one-shot HSE06 against r²SCAN+rVV10": {"on_each_member's_sign": {"agree": 2, "disagree": 0}, "on_each_pair's_order": {"agree": 1, "disagree": 0}, "mean_difference": 0.151, "mean_absolute_difference_as_percent_of_the_mean_size": 28.1, "mean_absolute_difference_in_changes_between_members_as_percent_of_their_mean_size": 16.3}}}, {"quantity": "the change in the top's vacuum level over the bottom's, with the dopants in the top layer, in eV", "methods_and_checks": ["Single points, in VASP unless another code is named, on r²SCAN+rVV10 structures that the learned potential PET-MAD searched, at 0 K with static nuclei. One-shot HSE06 is HSE06's energy and levels on r²SCAN+rVV10's orbitals, without self-consistency. Each member is in the lowest form that was found to keep its phase and its dopants' depth, and their sites in those needn't be alike. It hasn't been checked against measurements. A search with twice the effort, from another seed, found a lower form, by over 0.05 eV a cell, in 3 of 35 of the dopants' depths that keep their phase. The largest gain was 1.05 eV a cell, or 70% of their mean solution energy. With hydrogen on the faces, the levels depend on which of several nearly tied arrangements is lowest. In 33 of our first 94 watered films with several forms, those within 0.1 eV of each other differed by over 0.5 eV in the vacuum's step, and by up to 1.9 eV, or 30% of an ionisation energy. A doped film often has several nearly tied forms, and which is lowest can change the vacuum's step by 1 eV, or as much as its whole size."], "members": [{"member": "monoclinic (P2₁/c), (-111)", "note": "Its record lists doubts.", "r²SCAN+rVV10": 0.76, "r²SCAN": 0.76, "PBEsol": 0.69, "LDA": 0.69}, {"member": "tetragonal (P4₂/nmc), (101)", "r²SCAN+rVV10": 0.09, "r²SCAN": 0.09, "PBEsol": 0.07, "LDA": 0.07}], "agreement": {"margin": 0.05, "all methods": {"on_each_member's_sign": {"agree": 2, "disagree": 0}, "on_each_pair's_order": {"agree": 1, "disagree": 0}}, "r²SCAN against r²SCAN+rVV10": {"on_each_member's_sign": {"agree": 2, "disagree": 0}, "on_each_pair's_order": {"agree": 1, "disagree": 0}, "mean_difference": 0.0, "mean_absolute_difference_as_percent_of_the_mean_size": 0.0, "mean_absolute_difference_in_changes_between_members_as_percent_of_their_mean_size": 0.0}, "PBEsol against r²SCAN+rVV10": {"on_each_member's_sign": {"agree": 2, "disagree": 0}, "on_each_pair's_order": {"agree": 1, "disagree": 0}, "mean_difference": -0.045, "mean_absolute_difference_as_percent_of_the_mean_size": 10.6, "mean_absolute_difference_in_changes_between_members_as_percent_of_their_mean_size": 7.5}, "LDA against r²SCAN+rVV10": {"on_each_member's_sign": {"agree": 2, "disagree": 0}, "on_each_pair's_order": {"agree": 1, "disagree": 0}, "mean_difference": -0.045, "mean_absolute_difference_as_percent_of_the_mean_size": 10.6, "mean_absolute_difference_in_changes_between_members_as_percent_of_their_mean_size": 7.5}}}]}